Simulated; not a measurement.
{"formula": "MnF2", "space_group": "P4_2/mnm", "property": "the bulk modulus, at the volume where the RPA's energy is least", "method": {"name": "the RPA on the bulk modulus, starting from the crystal as relaxed in r²SCAN+U (U = 1.7 eV on Mn)", "program": "VASP 6.6.1; our DFT code", "by_quantity": ["bulk modulus: RPA"], "in_general": "Exact exchange plus correlation in the random-phase approximation (RPA), on r²SCAN's orbitals, at five volumes, without vibrations. The ground state's own method gives the curve's shape. Against measurements listed by Goldzak et al. (2022) and Levämäki et al. (2014), it missed on average by 2% for seven simple insulators, 4% for ten nonmagnetic transition metals and 7% for five soft metals. r²SCAN missed by 3, 8 and 6%. VASP gives the exchange and correlation energies, or our DFT code for a soft metal, and in a check the other repeats them. Our own scripts choose the cells, combine and extrapolate the runs, and fit the curve.", "caveats": ["The error is judged from the energies' scatter and their changes with the settings, and from the error of the volume, on which a modulus depends steeply. It leaves out the RPA's own error."]}, "notes": ["VASP calculated the energy by the RPA, with exact exchange, on r²SCAN's orbitals, at 10.82, 11.95, 13.21, 14.60 and 16.14 Å³ per atom. The cell's shape changes as it does under a slight pressure in r²SCAN+U. At each volume, r²SCAN+U relaxed the atoms.", "The error is judged from the energies' scatter and their changes with the settings, and from the error of the volume, on which a modulus depends steeply. It leaves out the RPA's own error. The calculations went as far as 72 k-points."], "values": {"bulk_modulus_by_the_RPA_in_GPa": 98}, "structure": {"cell": {"a": 4.887, "c": 3.319}, "sites": [["Mn", "2a", 0, 0, 0], ["F", "4f", 0.3051, 0.3051, 0]], "relaxed_in": "r²SCAN+U (U = 1.7 eV on Mn)", "starting_structure": "a measured one from the Crystallography Open Database"}, "notes_on_the_results": {"notes": ["Bulk modulus by the RPA: 98 ± 14 GPa, at zero pressure and without vibrations. That is at 13.23 Å³ per atom, where its energy is least.", "From the same cells r²SCAN+U gives 93 GPa, at its own 13.21 Å³ per atom. The two methods' own moduli differ by no more than the error, so this doesn't settle which is the larger.", "At those volumes the RPA's energy lies 198, 49, 0, 36 and 126 meV per atom above the lowest of them, and r²SCAN+U's figures are 175, 38, 0, 38 and 129.", "It was run with spin, in the magnetic order that it was relaxed in. r²SCAN's orbitals give it up to 4.4 μB on an atom at the smallest volume, and 4.5 at the largest.", "r²SCAN+U's curve is scaled and tilted to fit the RPA's energies, which scatter about it by 1.7 meV per atom. The symmetry is kept, so nothing here tests whether the crystal is stable."], "on_the_method": {"uncertainty_of_the_calculation": {"bulk modulus": "13.5 GPa"}}}, "run_times": {"this_calculation": ["Our DFT code, r²SCAN+U relaxation in a fixed cell, 7 runs (6 atoms, 448 k-points, spin-polarised): from 11 s (3 steps) to 66 s (4 steps) on 16 vCPUs, summing to 3.2 min."]}}